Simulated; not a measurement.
{"formula": "Fe3Co4Ge", "space_group": "P4/mmm", "property": "plasma frequency and Fermi velocity", "method": {"name": "r²SCAN", "program": "The DFT code and BoltzTraP2 26.3.1", "known_error": "In our tests on 28 metals, its plasma frequencies missed the measured ones by 13% in the median and were mostly too high, most of all in the magnets Fe and FeSn, at 1.7 and 2.6 times the measured."}, "notes": ["BoltzTraP2 interpolated the bands from 525 irreducible k-points. The sums over the Fermi surface are at 300 K, without spin–orbit coupling. The plasma frequency is Drude's, unscreened. All electrons are taken to have one mean free path λ, which isn't calculated. Correlations that make electrons heavier are left out.", "These are the figures of the magnetic order that is given, and can change much with that order.", "The remaining notes are on the crystal's structure and ground state.", "r²SCAN puts the magnetic metals Cr, Fe and Co too low in energy beside many of their compounds, so one that has been made can seem unstable, most of all where that element is among its competing phases.", "r²SCAN can give a metal moments that are too large, or that the real one lacks, and can choose the wrong order."], "values": {"plasma_frequency_eV": 5.48, "rms_fermi_velocity_1e5_m_per_s": 7.6, "resistivity_times_mean_free_path_1e-16_ohm_m2": 13.9, "lowest_plasma_frequency_eV": 5.45, "highest_plasma_frequency_eV": 5.49, "resistivity_times_mean_free_path_along_best_axis_1e-16_ohm_m2": 13.9, "resistivity_times_mean_free_path_along_worst_axis_1e-16_ohm_m2": 14.0, "spin_polarisation_of_current_percent": 89}, "structure": {"cell": {"a": 4.029, "c": 5.691}, "sites": [["Fe", "1a", 0, 0, 0], ["Fe", "1b", 0, 0, 0.5], ["Fe", "1c", 0.5, 0.5, 0], ["Co", "4i", 0, 0.5, 0.2458], ["Ge", "1d", 0.5, 0.5, 0.5]], "relaxed_in": "r²SCAN", "starting_structure": "a calculated one from the Alexandria database"}, "ground_state": {"method": "r²SCAN", "program": "dft", "energy_above_hull_meV_per_atom": 6, "magnetic_order": "ferromagnetic"}, "notes_on_the_results": {"notes": ["The plasma frequency is 5.49 eV in the ab plane and 5.45 along c, with a root mean square of 5.48.", "The resistivity times λ is 13.9 × 10⁻¹⁶ Ω m² in the ab plane and 14.0 along c, with a harmonic mean of 13.9.", "The mean plasma frequency is 5.32 eV for the majority spin and 1.30 eV for the minority spin, which add in squares. In these sums the two spins have 0.15 and 0.08 states per eV and atom, with root-mean-square velocities of 9.22 and 3.01 × 10⁵ m/s. With one relaxation time, the current's spin polarisation is 89%, in favour of the majority spin."]}, "run_times": {"this_property": ["r²SCAN single point with band energies, 6 runs (8 atoms, 864 k-points, spin-polarised): from 11 s (bands at 90 k-points) to 21 s (bands at 320 k-points) on 16 vCPUs (AMD EPYC), summing to 99 s.", "BoltzTraP2, band interpolation and Boltzmann transport, 3 runs (8 atoms, 11 bands): from 28 s (525 irreducible k-points) to 30 s (205 irreducible k-points) on 4 vCPUs (AMD EPYC), summing to 88 s.", "Together these used 32 vCPU-minutes."]}}